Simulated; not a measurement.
{"formula": "TlDyS2", "space_group": "R-3m", "property": "Bader charges", "method": {"name": "r²SCAN+rVV10, with Bader's analysis of the density", "program": "our DFT code", "known_error": "In our tests on ten compounds of lanthanides with 4f in the core, our DFT code's charge on the lanthanide was 0.03 to 0.08 e higher than VASP's, and no other element's differed by more."}, "notes": ["A Bader charge is not an oxidation state: in a salt it's usually smaller, and in an alloy it also counts how the atoms share the space.", "Our own script averages the atoms' charges, and gives any maximum of the density on a bond between two like atoms of a non-metal or metalloid to those atoms.", "The values leave out spin–orbit coupling.", "The remaining notes are on the crystal's structure and ground state.", "Dy is calculated as trivalent, with its 4f electrons held in the core, so their moment and levels are left out. Its PAW file is pslibrary's, regenerated with an added f projector that was set by agreement with VASP.", "The gap in r²SCAN+rVV10 is typically 20 to 30% too narrow, by our tests.", "With spin–orbit coupling a gap in r²SCAN+rVV10 is usually too narrow, so it needn't be nearer the real one than the gap without.", "The ground state's values with spin–orbit coupling are our DFT code's without it, plus the changes that VASP finds in r²SCAN, since our DFT code can't add it with our PAW files that hold 4f electrons in the core."], "caution": "The crystal's structure or ground state is in some doubt; see the notes after the results.", "values": {"mean_charges_e": {"Tl": 0.62, "Dy": 1.95, "S": -1.28}, "mean_basin_volumes_Å3": {"Tl": 29.2, "Dy": 15.6, "S": 28.8}}, "structure": {"cell": {"a": 3.984, "c": 22.374}, "sites": [["Tl", "3a", 0, 0, 0], ["Dy", "3b", 0, 0, 0.5], ["S", "6c", 0, 0, 0.2333]], "relaxed_in": "r²SCAN+rVV10", "starting_structure": "a calculated one from the Materials Project"}, "ground_state": {"method": "r²SCAN+rVV10", "program": "our DFT code", "energy_above_hull_meV_per_atom": 0, "magnetic_order_without_4f_moments": "none"}, "notes_on_the_results": {"notes": ["The remaining notes are on the crystal's structure and ground state.", "The ground state's band edges weren't searched for again with spin–orbit coupling, so its gap with that may be too wide."]}, "run_times": {"this_property": ["Our DFT code, r²SCAN+rVV10 single point with Bader charges (4 atoms, 400 k-points): 8 s on 4 vCPUs (AMD EPYC)."]}}